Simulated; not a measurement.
{"formula": "La2SnS5", "space_group": "Pbam", "property": "point defect", "of": {"defect": "Al on Sn's site"}, "method": {"name": "HSE06 supercell at one k-point, with the atoms held where r²SCAN left them after a search in PBEsol, and corrected for its size", "program": "VASP 6.6.1, with our DFT code for the band gap and the permittivities, and pydefect 0.10.1 for the correction", "known_error": "Only two deep acceptors' levels were checked, which were 0.06 and 0.13 eV deeper than measured."}, "notes": ["VASP then ran HSE06 on three of the defect's structures and on the perfect cell, with the atoms held. Those are the states that were stable in r²SCAN or might become so, and the hybrid hasn't tested any other charge. The valence-band top is the perfect cell's highest level, moved by r²SCAN's step from its k-point to the true top, and the gap of 0.6 eV is HSE06's by our DFT code. These values leave out spin–orbit coupling, which hardly changes the ground state's gap.", "This Al has no valence electron left to give once the defect's charge is −1, so at +1 the further holes are on the host's atoms. Only the nearest neighbours are listed, so longer bonds may be left out."], "caution": "Some of these results are doubtful; see the notes after them.", "values": {"host_band_gap_eV": 0.59, "stable_charges": null, "transition_levels": [{"charges": "+1/-1", "above_valence_band_eV": null, "below_conduction_band_eV": null}]}, "structure": {"cell": {"a": 7.978, "b": 11.352, "c": 4.024}, "sites": [["La", "4g", 0.0742, 0.3312, 0], ["Sn", "2b", 0, 0, 0.5], ["S", "2d", 0, 0.5, 0.5], ["S", "4g", 0.1867, 0.0697, 0], ["S", "4h", 0.1431, 0.7987, 0.5]], "relaxed_in": "r²SCAN", "starting_structure": "a calculated one from the Materials Project"}, "ground_state": {"method": "r²SCAN", "program": "our DFT code", "energy_above_hull_meV_per_atom": 0, "magnetic_order": "none"}, "notes_on_the_results": {"notes": ["Charges from +1 to −1 were calculated, in a supercell of 64 atoms whose images lie 11.3 Å apart. There, at one mean-value k-point, away from Γ, VASP relaxed ten defect structures with PBEsol, and then, with r²SCAN, the best at each charge that the defect held. A relaxation stops, often at its first step in the second functional, once it is predicted to gain under 4 meV more in the first or 8 meV in the second, and that gain is counted. One that runs out of steps may have up to 50 meV left. The size correction (after Kumagai and Oba) uses a static permittivity of 22 to 27 by axis, from our DFT code's perturbation theory with r²SCAN. That functional gives this crystal a direct gap of only 0.31 eV, so the permittivity is a rough one, from a coarse k-mesh that avoids the points of high symmetry.", "As the Fermi level rises through the gap, the defect's charge seems to go from +1 to −1. (+1/−1) isn't settled: at a charge of 0, the search for a trapped hole found only one that has at most a quarter of its orbital on any one atom, and whose depth this method can't give. Whatever that state's energy, the charges +1 and −1 cross 0.15 eV above the valence-band top and 0.45 eV below the conduction-band bottom, so the acceptor level is at least that deep. The charge of +1 may not be stable at all, since the state at a charge of 0 may lie lower.", "Counting from the valence-band top, the study from r²SCAN's energies, in the same gap, has (0/−1) not settled.", "At a charge of −1, it has 6 S at 2.42 to 2.53 Å, where Sn had 6 S at 2.55 to 2.63 Å. At a charge of +1, it has 4 S at 2.23 to 2.26 Å, where Sn had 6 S at 2.55 to 2.63 Å (of which 2 S are now 3.16 to 3.50 Å away), and lies 0.8 Å off the site, and one S atom has moved 1.6 Å towards the defect's site, and two S have formed a bond of 2.08 Å.", "In HSE06 some of the charge is in a band at a charge of 0, so that state is left out.", "These further numbers aren't settled. A state at a charge of 0 isn't counted, since some of the charge is in a band. If it is counted, then by HSE06's own states, at +1, 0 and −1, (+1/0) lies 0.12 eV above the valence-band top, and (0/−1) lies 0.17 eV above the valence-band top. The energy of a hole in a wide orbital depends on the cell. At its one k-point, the perfect crystal's highest filled level lies 0.06 eV below the valence-band top, and the hole gains up to 0.09 eV by exchange with itself.", "The remaining notes are on the crystal's structure and ground state.", "In r²SCAN, a gap as narrow as this crystal's is often half the real one, or less."]}, "run_times": {"this_property": ["Our DFT code, r²SCAN single point (16 atoms, 24 k-points): 13 s on 4 vCPUs (AMD EPYC).", "Our DFT code, HSE06 single point with band energies, 2 runs (16 atoms, 48 k-points): 2.0 min (bands at 1 k-point) and 2.6 min (bands at 4 k-points) on 32 vCPUs (AMD EPYC).", "Our DFT code, r²SCAN single point with band energies (16 atoms, 72 k-points, bands at 4 k-points): 24 s on 4 vCPUs (AMD EPYC).", "Our DFT code, r²SCAN DFPT permittivity and Born charges with their ground state (16 atoms, 30 k-points): 2.5 min on 16 vCPUs (AMD EPYC).", "Our DFT code, r²SCAN DFPT Γ-point phonons with their ground state (16 atoms, 30 k-points): 21 min on 16 vCPUs (AMD EPYC).", "pydefect, finite-size charge corrections, 14 runs: 2 to 3 s each on 4 vCPUs (AMD EPYC), summing to 35 s.", "Its runs, timed or not, include those on the perfect crystal, and the semilocal search for the defect's structures."]}}